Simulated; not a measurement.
{"formula": "Pd5Al", "space_group": "P-62m", "property": "optical response and colour of a metal", "method": {"name": "r²SCAN", "program": "dft", "known_error": "In our tests on 21 metals, its reflectance near 633 nm missed the measured one by 4 percentage points in the median, but by 19 to 28 in copper, TiN and AuAl₂, and in an earlier test by 38 in VN."}, "notes": ["The spectrum is that of independent particles, without local fields or spin–orbit coupling. The free electrons' damping isn't calculated, but taken as 0.1 eV. The transitions between bands are smeared by 0.1 eV, and their lifetimes, which would smooth peaks and dips, are left out.", "A reflectance is a flat surface's at normal incidence, and the colour is that of its mirror reflection in daylight. They and ε are means over polarisations. The film is free-standing and has that mean ε, and the sunlight is AM1.5G. The sphere is far smaller than the wavelength, and a value for a range is a mean over photon energy.", "The lowest plasmon is taken as the first energy at which ε₁ rises through zero with an ε₂ under 2, or under 5 if that zero is sharp."], "caution": "The crystal's structure or ground state is in some doubt; see the notes after the results.", "values": {"unscreened_plasma_energy_of_free_electrons_eV": 4.63, "least_unscreened_plasma_energy_over_polarisations_eV": 4.27, "polarisation_of_plasmon_and_onset": "across c", "lowest_plasmon_eV": null, "interband_onset_eV": null, "reflectance_percent": {"450 nm": 58, "550 nm": 61, "633 nm": 63, "650 nm": 64}, "permittivity_at_633_nm": {"ε1": -9.0, "ε2": 19}, "interband_ε2": {"0.5 eV": 79, "0.75 eV": 55, "1 eV": 50, "1.25 eV": 39, "1.5 eV": 27, "2 eV": 18, "3 eV": 11, "5 eV": 5.5}, "plasmonic_quality_−ε1/ε2_at_633_nm": 0.47, "colour_CIELAB": {"L*": 82, "a*": 0, "b*": 3, "C*": 3}, "sunlight_absorbed_by_an_opaque_piece_percent": 33, "daylight_through_a_10_nm_film_percent": 24, "width_of_hyperbolic_range_eV": 0.0, "absorption_of_a_small_sphere_in_water_um2_per_um3": {"400 to 700 nm": 18, "700 to 1350 nm": 4.1}, "mean_interband_ε2_from_800_to_2500_nm": 47}, "structure": {"cell": {"a": 4.76, "c": 4.483}, "sites": [["Pd", "2c", "1/3", "2/3", 0], ["Pd", "3g", 0.3287, 0, 0.5], ["Al", "1a", 0, 0, 0]], "relaxed_in": "r²SCAN", "starting_structure": "a calculated one from the Alexandria database"}, "ground_state": {"method": "r²SCAN", "program": "dft", "energy_above_hull_meV_per_atom": 41, "magnetic_order": "none"}, "notes_on_the_results": {"notes": ["The free electrons' plasma energy is 4.63 eV (4.8 across c and 4.3 along c). The plasmon is given for light polarised across c, where the crystal conducts best. That polarisation's ε₁ first rises through zero at 6.72 eV, but with an ε₂ of 2.8 that is too damped to count as a plasmon. With such a loss a zero counts only if its width is under a fifth of its energy, and this one's width is 2.61 eV. That polarisation has no plasmon up to 24 eV.", "For light polarised across c, the ε₂ of the transitions between bands is already over 1 at 0.3 eV, the lowest energy that is looked at, so no onset is given.", "At 633 nm, depending on the polarisation, it reflects 60% across c and 70% along c, a contrast of 10 points.", "The absorption of a small sphere of it in water has no strong, clear peak between 0.5 and 5 eV, but rises to 92 μm² per μm³ by 5 eV. The sphere's plasmon needs ε₁ near −3.5 and a small ε₂.", "From 0.73 eV to 1.02 eV, ε₁ is negative for one polarisation and positive for another, and that is the widest of several such stretches. But to count as hyperbolic it has to be larger in size than ε₂ in both, and no such range is 0.05 eV wide. Within that stretch it comes nearest at 0.88 eV, where ε is −32 + 51i across c and 10 + 64i along c.", "The remaining notes are on the crystal's structure and ground state.", "The crystal lies 41 meV per atom above another structure of this formula, one from the Materials Project in space group Pnma."]}, "run_times": {"this_property": ["r²SCAN single point with independent-particle optics (6 atoms, 810 k-points, 101 bands, k·p interpolation between the k-points): 79 s on 4 vCPUs (Intel Xeon)."]}}